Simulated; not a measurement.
{"subject": "Segregation of Mg in place of Cu to the Σ5 (310)[001] symmetric tilt boundary of CuAl2 (θ phase)", "series": ["Guests in place of Cu at the Σ5 (310)[001] symmetric tilt boundary of CuAl2 (θ phase), in which the guest changes", "Mg in place of Cu at the grain boundaries of CuAl2 (θ phase), in which the boundary changes"], "method": "Plane-wave PAW r²SCAN, at a cutoff of 450 eV, with no spin–orbit coupling, zero-point energy or entropy. The periodic cell has 168 sites and one guest for every 0.91 nm² of the boundary, 9.6 Å from its images. Its size is fixed, and its second boundary, whose atoms are held, is 13.4 Å away. The learned potential PET-MAD proposed forms at the boundary from 24 starts. r²SCAN relaxed 3 of those forms, mostly the likeliest to be lowest. The perfect crystal, in a cell of 96 sites, was searched likewise. Throughout, the perfect crystal included, the guest replaces one Cu atom. It may prefer another sort of site, which isn't compared here. A guest beside a vacancy wasn't tried, and a large one may lie lower there. Relaxations ran to 0.015 eV/Å, looser than the program's default, on 4 k-points with a Gaussian smearing of 0.25 eV. Each energy is a single point on 23 k-points, at a smearing of 0.15 eV, with a search for lower electronic states, extrapolated to no smearing. In those the program solves a few k-points and interpolates to the rest, which isn't its default, and the search's trials take a coarser mesh. The other cells' meshes are about as dense. The other methods are such single points on r²SCAN's lowest structures, scaled to their own volume of CuAl2: PBEsol (360 eV, lengths × 1.0011) and RPBE (360 eV, lengths × 1.0199). Neighbours are an element's atoms up to 1.25 times as far as its nearest. A segregation energy is a form's energy less that of the guest's lowest form in the perfect crystal, so a negative one means that the boundary binds it. Whether the guest would dissolve or precipitate isn't tested.", "known_errors": "In our tests on 6 cases in conducting compounds, twice the area moved the lowest segregation energy by 0.03 eV on average (3% of the mean size, and at most 0.05 eV), and the change in the work of separation by 0.02 eV on average (2% of the mean size, and at most 0.03 eV). Harder searches on other potentials found a form over 0.05 eV lower, in the bulk or at the boundary, in 1 of 20 random cases, and on the faces in 1 of 20. The wider cells were of NiAl, RuAl and TiN, the searches were in those, ZrN and TaN, and neither had a silicide or an antisite.", "lab_check": "Too few measurements could be compared to pass or fail our segregation energies in conducting compounds. Against the only one, a loosely measured free energy in NiAl, r²SCAN bound the guest too strongly, by 438% of the measured size.", "clean_boundary": {"method": "r²SCAN", "crystal": "θ phase", "sigma": 5, "disorientation_deg": 36.87, "energy_J_m2": 0.273, "excess_volume_A": 0.07, "work_of_separation_J_m2": 2.49, "roomiest_hole_radius_A": 1.96, "roomiest_hole_radius_in_the_bulk_A": 1.85, "repeat_in_coincidence_cells": 1, "found_by": "A search of 829 trials on interatomic potentials, ranked by the learned PET-MAD, varied the grains' slide, the boundary's number of atoms and its repeat, at the crystal's composition. r²SCAN relaxed the lowest candidates, and this is the lowest of those that ended soundly, or the simplest that ties with it."}, "in_the_perfect_crystal": [{"form": "in place of Cu", "r²SCAN": {"site_without_the_guest": {"neighbours": "2 Cu at a mean 2.40 Å and 8 Al at a mean 2.56 Å", "Voronoi_volume_A3": 12.1}, "guest_to_neighbours_A": {"Cu": [2.4, 2.4], "Al": [2.71, 2.71, 2.71, 2.71, 2.71, 2.71, 2.71, 2.71]}, "guest_Voronoi_volume_A3": 14.0, "largest_move_of_the_host_A": 0.16, "guest_Bader_charge_e": 1.51}}], "at_the_boundary": [{"form": "in place of Cu, on the plane", "such_places_per_nm2": 4.39, "r²SCAN": {"site_without_the_guest": {"neighbours": "2 Cu at a mean 2.40 Å and 8 Al at a mean 2.57 Å", "Voronoi_volume_A3": 12.3}, "guest_off_that_site_A": 0.36, "guest_to_neighbours_A": {"Cu": [2.42, 2.43], "Al": [2.71, 2.73, 2.73, 2.77, 2.77, 2.81, 2.87, 2.87, 3.12]}, "guest_Voronoi_volume_A3": 15.1, "largest_move_of_the_host_A": 0.92, "guest_Bader_charge_e": 1.53, "segregation_energy_eV": -0.26}}, {"form": "in place of Cu, 2.0 Å from the plane", "such_places_per_nm2": 8.78, "r²SCAN": {"site_without_the_guest": {"neighbours": "2 Cu at a mean 2.40 Å and 8 Al at a mean 2.57 Å", "Voronoi_volume_A3": 12.3}, "guest_off_that_site_A": 0.4, "guest_to_neighbours_A": {"Cu": [2.38, 2.56], "Al": [2.62, 2.77, 2.78, 2.82, 2.82, 2.83, 2.91, 2.97]}, "guest_Voronoi_volume_A3": 16.1, "largest_move_of_the_host_A": 0.58, "guest_Bader_charge_e": 1.5, "segregation_energy_eV": -0.21}}], "lowest_form": {"segregation_energy_eV": {"r²SCAN": -0.26, "PBEsol": -0.16, "RPBE": -0.21}, "agreement": "The methods agree on the sign. In r²SCAN, PBEsol and RPBE the boundary binds the guest. They span 0.10 eV, or 38% of the largest."}, "cohesion": {"method": "The cell is parted at a cut whose work is within 3% of the least that was found for the clean boundary, by 13 Å of vacuum, with a dipole correction, and relaxed. The change in the work of separation is the guest's energy on the faces less that in its lowest form at the boundary (Rice and Wang's measure), so a positive one strengthens it and a negative one embrittles it. This is ideal brittle parting, with no plasticity, and it matters only as far as the guest gathers there. r²SCAN relaxed 2 of the potential's forms on the faces.", "lab_check": "Too few measurements could be compared to pass or fail our changes to cohesion in conducting compounds. r²SCAN had the right sign for 0 of 2 guests that mechanical tests find to strengthen NiAl's boundaries, or for 2 of 2 with the guest left where the cut finds it. No other compound was checked.", "with_the_guest_in_its_lowest_form_on_or_just_under_either_face": {"form": "in place of Cu, 0.5 Å beyond the outermost plane of a face that ends in Al and Cu", "r²SCAN": {"site_without_the_guest": {"neighbours": "2 Cu at a mean 2.40 Å and 5 Al at a mean 2.50 Å"}, "guest_off_that_site_A": 0.84, "guest_to_neighbours_A": {"Cu": [2.52, 2.57], "Al": [2.86, 2.87, 3.01, 3.05, 3.27]}, "largest_move_of_the_host_A": 0.43, "guest_Bader_charge_e": 1.38, "change_in_work_function_eV": -0.31, "segregation_energy_eV": -1.89}, "change_in_work_of_separation_eV_per_guest": {"r²SCAN": -1.62, "PBEsol": -1.68, "RPBE": -1.27}, "at_this_coverage": {"r²SCAN": {"J_m2": -0.28, "percent_of_the_clean_work": -11.4}}, "agreement": "The methods agree on the sign. In r²SCAN, PBEsol and RPBE it lowers the work of separation of the boundary. They span 0.41 eV, or 24% of the largest."}, "with_the_guest_left_where_that_cut_finds_it": "the same form"}, "structure": {"about": "The lowest form at the boundary, relaxed in r²SCAN, in Å, from the guest outwards. The boundary is normal to z.", "cell": [[9.599, 0.0, 0.0], [-2.4, 9.489, 0.0], [0.0, 0.0, 26.702]], "atoms": "Mg 0.00 0.00 0.00; Cu -2.41 0.27 0.00; Cu 2.41 0.32 0.00; Al 1.53 -2.24 0.00; Al -1.44 -1.12 -2.02; Al -1.45 -1.12 2.02; Al 1.30 0.73 2.34; Al 1.30 0.73 -2.34; Al 1.19 2.55 0.00; Al -1.20 2.09 1.56; Al -1.20 2.09 -1.56; Al -1.14 -2.90 0.00; Cu 0.05 -3.34 2.01; Cu 0.05 -3.34 -2.02; Al 1.23 -1.72 3.52; Al 1.23 -1.72 -3.53; Al 3.60 -1.16 1.70; Al 3.61 -1.16 -1.70; Al -3.74 -2.02 0.00; Al -3.62 0.66 -2.27; Al -3.62 0.66 2.27; Al -3.58 2.49 0.00; Al -1.14 0.19 4.28; Al -1.15 0.19 -4.28; Al 3.64 2.10 1.51; Al 3.64 2.11 -1.51; Cu 0.04 2.35 3.84; Cu 0.04 2.35 -3.84; Cu -2.42 -3.41 1.98; Cu -2.41 -3.41 -1.98; Cu 2.42 -3.40 2.01; Cu 2.42 -3.40 -2.01; Al 1.24 3.90 -2.33; Al 1.24 3.91 2.33; Al -1.51 4.52 -0.01; Cu -4.80 0.30 0.00; Cu -2.37 2.33 3.81; Cu -2.36 2.33 -3.81; Cu 2.47 2.35 3.82; Cu 2.47 2.35 -3.83; Al -3.62 -1.77 -3.55; Al -3.62 -1.78 3.55; Al -1.18 -3.10 4.24; Al -1.18 -3.10 -4.24; Al 3.64 0.10 -4.10; Al 3.65 0.10 4.10; Al 3.60 -4.19 0.00; Al 1.27 0.81 5.50; Al 1.28 0.81 -5.50; Al -3.56 3.93 2.21; Al -3.56 3.93 -2.22; Cu 0.05 -1.44 5.76; Cu 0.05 -1.44 -5.77; Al -1.18 4.58 -3.64; Al -1.18 4.58 3.64; Cu 4.83 -3.38 1.95; Cu 4.83 -3.38 -1.96; Al 3.62 -3.12 -4.22; Al 3.62 -3.12 4.23; Cu -2.36 -1.43 5.77; Cu -2.36 -1.44 -5.77; Cu 2.45 -1.43 5.74; Cu 2.45 -1.43 -5.74; Cu -4.75 2.33 -3.81; Cu -4.75 2.33 3.80; Al -3.58 0.81 5.50; Al -3.58 0.82 -5.50; Al -1.15 2.61 6.08; Al -1.15 2.61 -6.09; Al 1.26 3.96 5.41; Al 1.26 3.96 -5.42; Al 1.25 -3.68 6.02; Al 1.25 -3.68 -6.02; Al -5.71 4.58 0.00; Al -1.15 0.20 7.32; Al -1.15 0.20 -7.32; Al 3.66 2.61 6.07; Al 3.66 2.61 -6.08; Al -3.54 3.96 5.39; Al -3.54 3.95 -5.40; Cu 4.84 -1.43 5.74; Cu 4.84 -1.43 -5.75; Al -3.55 -3.67 6.02; Al -3.55 -3.67 -6.03; Al -1.15 -3.01 7.37; Al -1.15 -3.01 -7.37; Al 1.26 -1.14 7.98; Al 1.26 -1.14 -7.99; Al 3.66 0.20 7.31; Al 3.65 0.20 -7.31; Al 1.27 2.01 7.90; Al 1.27 2.01 -7.90; Al -5.96 4.59 3.63; Al -5.95 4.59 -3.64; Cu 0.06 4.24 7.63; Cu 0.06 4.24 -7.64; Al 3.65 -3.01 7.36; Al 3.65 -3.01 -7.37; Al -3.55 -1.15 7.99; Al -3.55 -1.14 -7.99; Al -3.54 2.01 7.90; Al -3.54 2.01 -7.91; Cu -2.34 4.24 7.63; Cu -2.34 4.24 -7.63; Cu 2.46 4.24 7.63; Cu 2.46 4.24 -7.64; Cu 0.06 0.48 9.57; Cu 0.06 0.48 -9.57; Al -1.14 2.71 9.28; Al -1.13 2.72 -9.29; Cu -2.33 0.48 9.57; Cu -2.33 0.48 -9.58; Cu 2.47 0.48 9.57; Al 1.27 -3.58 9.14; Cu 2.47 0.48 -9.57; Al 1.27 -3.58 -9.14; Cu -4.74 4.24 7.63; Cu -4.74 4.24 -7.63; Al -1.13 -1.77 9.74; Al -1.13 -1.77 -9.75; Al 3.66 2.71 9.28; Al 3.67 2.72 -9.29; Al -3.53 -3.58 9.14; Al -3.53 -3.58 -9.15; Al 3.67 -1.77 9.73; Al 3.67 -1.77 -9.74; Cu -4.74 0.49 9.57; Cu -4.74 0.49 -9.57; Al 1.27 4.53 9.84; Al 1.26 4.53 -9.85; Al 1.27 -1.13 11.08; Al 1.27 -1.13 -11.08; Al 1.27 2.14 11.11; Al 1.27 2.14 -11.11; Al -3.53 4.53 9.84; Al -3.53 4.53 -9.84; Al -3.53 -1.13 11.08; Al -3.53 -1.13 -11.08; Cu 0.04 -3.33 11.36; Cu 0.04 -3.33 -11.37; Al -3.53 2.14 11.11; Al -3.53 2.14 -11.11; Al -1.13 0.73 11.83; Al -1.13 0.73 -11.84; Cu -2.30 -3.33 11.36; Cu -2.30 -3.33 -11.37; Cu 2.50 -3.33 11.36; Cu 2.50 -3.33 -11.37; Al 3.67 0.73 11.83; Al -1.13 3.97 11.71; Al 3.67 0.73 -11.84; Al -1.13 3.97 -11.71; Cu 4.84 -3.33 11.36; Cu 4.84 -3.33 -11.37; Al 3.67 3.97 11.71; Al 3.67 3.97 -11.71; Al 1.27 0.22 13.35; Al -1.13 -1.69 13.35; Cu 0.07 2.47 13.35; Al 1.27 -2.85 13.35; Cu -2.33 2.47 13.35; Cu 2.47 2.47 13.35; Al -3.53 0.22 13.35; Al 3.67 -1.69 13.35; Al -3.53 -2.85 13.35; Al -1.13 -4.68 13.35; Cu -4.73 2.47 13.35; Al 3.67 -4.68 13.35"}, "run_times": ["relaxations with the learned potential PET-MAD, which propose the guest's sites, 3 runs (96 to 168 atoms): 130 to 245 s each on 16 vCPUs (AMD EPYC, Intel Xeon).", "r²SCAN relaxation, 13 runs (96 to 168 atoms): 82 to 648 s each on 8 vCPUs (AMD EPYC, AMD EPYC 9755, Intel Xeon).", "r²SCAN single point, with a search for lower electronic states, in the DFT code, 2 runs (96 atoms): 375 to 380 s each on 8 vCPUs (AMD EPYC).", "PBEsol stresses of the perfect crystal, for its lattice, in the DFT code (6 atoms): 51 s on 16 vCPUs (AMD EPYC).", "PBEsol single point, with a search for lower electronic states, in the DFT code, 2 runs (96 atoms): 146 to 158 s each on 8 vCPUs (AMD EPYC).", "RPBE stresses of the perfect crystal, for its lattice, in the DFT code (6 atoms): 49 s on 16 vCPUs (AMD EPYC).", "RPBE single point, with a search for lower electronic states, in the DFT code, 2 runs (96 atoms): 138 to 187 s each on 8 vCPUs (AMD EPYC).", "r²SCAN single point, with a search for lower electronic states, in the DFT code, 4 runs (168 atoms): 545 to 1,069 s each on 16 vCPUs (AMD EPYC, Intel Xeon).", "PBEsol single point, with a search for lower electronic states, in the DFT code, 2 runs (168 atoms): 19 to 30 s each on one H100.", "PBEsol single point, with a search for lower electronic states, in the DFT code, 2 runs (168 atoms): 178 to 584 s each on 16 vCPUs (AMD EPYC, AMD EPYC 9R45).", "RPBE single point, with a search for lower electronic states, in the DFT code, 2 runs (168 atoms): 21 to 25 s each on one H100.", "RPBE single point, with a search for lower electronic states, in the DFT code, 2 runs (168 atoms): 336 to 449 s each on 16 vCPUs (AMD EPYC, Intel Xeon 6975P-C).", "r²SCAN single point, with a search for lower electronic states, in the DFT code (168 atoms): 41 s on one H100."]}